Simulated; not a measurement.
{"film": "amorphous In–Zn oxide (In:Zn = 1:2)", "defect": "one added H", "method": "Plane-wave PAW DFT in VASP 6.6.1, with the potentials In_d, Ga_d_GW, Zn, O and H, at 450 eV, in a periodic amorphous cell of about 72 metal atoms, made self-consistent at the one k-point (¼, ¼, ¼). Each run begins with a rough one in PBEsol, which in a charged cell gives a BRMIX warning, as it starts from neutral atoms. Every run is a single point at a structure that r²SCAN relaxed in our DFT code, in a cell that a learned potential had quenched. A defect's structure is a minimum from a search about one site. It needn't be the lowest there, nor its charge the stable one. The cell has one defect for about 100 O, and a uniform background cancels any charge. Its O are matched to the perfect film's by the least movement, which also names any vacant site, and a distance from the defect is from the nearest of that site and its H. r²SCAN and LAK are meta-GGAs, and HSE06 is a screened hybrid. A shift is a core electron's binding energy, as XPS sees it, less its element's mean in the perfect cell. An initial-state shift has no hole, and is that of the depth of r²SCAN's 1s level, for the metals too. A shift with the hole comes from the cost in total energy of taking an electron from one atom's O 1s, In 3d, Ga 2p or Zn 2p shell and out of the cell, while the valence electrons relax, without spin, and the atoms and the other core electrons are held. That cost less the 1s level's depth is set against its mean over eight O, or two atoms of that metal, drawn at random from the perfect cell, and the difference is added to the initial-state shift. A defect's cell is aligned with the perfect one on the levels of the half of the atoms that lie furthest from the defect. The atoms described are any hydroxyl's O, the nearest metal to any H on metal and, where electrons are trapped, the nearby metal or pair of metals whose spheres gain most s electrons in r²SCAN. Beside an H, those must also match the metals that hold the electrons in our DFT code. If that leaves no O or no metal, the most changed one is added, which is that within 4 Å whose 1s level the defect moves most, up or down. In, Ga and Zn count as bonded to O within 2.65, 2.35 and 2.5 Å, and to H within 2.45, 2.2 and 2.25, and H to O within 1.3.", "film's_making": "The film is modelled by 7 cubic, periodic and stoichiometric cells of 156 atoms, with no surface and no hydrogen of their own. A learned potential cooled each from a melt, at 10 K/ps from 1,900 to 700 K, at no pressure. 1 more of this film's cells was dropped for beginning to crystallise. r²SCAN relaxed the cells to zero pressure, though a cube keeps a shear stress of about 1 GPa, and aged them: it put a vacancy (neutral, and +2) or a proton at each O, or a hydride beside each metal atom, relaxed, undid that and relaxed again, and kept any form that was over 0.04 eV lower with no O–O or metal–metal bond. A wider search can still find lower ones. A sputtered or ALD film isn't made so, and its structure may differ.", "known_errors": "An initial-state shift can have the wrong sign beside a defect: in our first 450 or so defects, r²SCAN's hole added 0.4 to 1.0 eV at a hydroxyl, and took 0.3 to 1.0 eV from a metal with trapped electrons, 0.2 ± 0.1 from a hydride's metal and 0.1 ± 0.2 from an O beside a vacancy. Beside a charged defect that was alone, with no free carriers, the shifts would be roughly 0.2 eV higher for each positive charge and lower for each negative one, which can be 100% of them, and that isn't added. The few drawn atoms leave the zero of the shifts with a hole unsure by about 0.04 eV, or 8% of a shift of 0.5 eV. In five defects' cells, a cutoff of 600 eV or four k-points moved r²SCAN's shifts by at most 0.01 eV, or 2% of their mean size. Between gases, such shifts were within about 5% of those of PySCF with all electrons, though each metal had only two or three gases. No larger cell was tried, and no second code has repeated a film.", "lab_check": "Against hydroxyls' measured O 1s shifts in eight crystalline hydroxides and oxyhydroxides, r²SCAN's were 14% (0.16 eV) off on average, mostly too small, which passes our bar of 25%. LAK's and HSE06's were 12% off. In amorphous InGaZnO₄, ZnGa₂O₄ and ZnAl₂O₄, seven separations of O 1s from a metal's line, less the same in that metal's own oxide, were 92% (0.23 eV) off in r²SCAN, which misses that bar, though the sources themselves scatter by 0.1 to 0.3 eV. The shifts of metal–metal bonds in GaSe and InSe had the right sign and were 33% too small, but are too few for a test. No shift at a vacancy or a hydride was checked.", "series": "XPS shifts: added H atoms in amorphous In–Zn oxide (In:Zn = 1:2)", "cell": {"name": "cell 3, site 136", "atoms_with_no_defect": "In24 Zn48 O84", "side_Å": 12.44, "film's_density_g/cm³": 6.17}, "charge": "−1", "hydrogen_is": "a hydroxyl", "atoms_within_4_Å_of_the_defect_or_described_below,_by_their_numbers_in_this_cell,_xyz_in_Å": "H 156: 0.00 0.00 0.00; O 86: 0.71 -0.53 0.40; O 81: -1.60 0.97 -0.70; Zn 29: -2.03 -0.20 0.91; O 141: -0.12 -1.26 -2.13; In 20: 1.97 -0.81 -1.33; Zn 53: 1.14 0.06 2.27; O 118: -0.95 0.60 2.37; Zn 67: -0.28 2.17 -1.46; O 136: 1.58 1.29 -1.76; Zn 25: -1.14 -2.36 -0.81; Zn 27: -1.61 -0.03 -2.41; O 152: 0.35 2.89 0.21; Zn 62: -0.81 2.42 1.70; In 16: 2.47 2.20 -0.03; Zn 37: 1.31 -2.93 1.13; O 93: 3.51 0.19 -0.11; O 83: 2.32 1.69 2.06; O 147: 2.19 -1.69 2.32; O 119: 2.78 -2.55 -0.22; O 106: -0.01 -3.81 0.03; Zn 61: -3.22 2.10 -0.37; Zn 43: -2.91 -2.36 1.16", "about_this_form": ["In r²SCAN this form's highest filled level lies over the conduction edge or within 0.3 eV of it, so in a larger cell the band may take its electrons.", "Its H is bonded as at charge +1, and metals nearby trap the two further electrons. Except in Ga-rich films with no In, such forms nearly always lie over their site's form at +1 in HSE06, even with the Fermi level at the conduction edge.", "The film doesn't go back once this defect is undone, so its changes include a lasting rearrangement."], "atoms": [{"line": "O 1s of atom 86", "is": "a hydroxyl's O", "neighbours_(and_how_many_O_each_metal_has)": "Zn at 2.01 Å (5 O), In at 2.16 Å (6 O); H at 0.971 Å", "from_the_defect_Å": 0.97, "in_the_perfect_film": "Zn at 1.92 Å (4 O), Zn at 1.92 Å (4 O), Zn at 2.01 Å (4 O), Zn at 2.20 Å (4 O)", "moved_from_there_Å": 2.5, "initial-state_shift_in_r²SCAN_eV": 0.08, "of_which_the_change_from_the_perfect_film_eV": -0.21, "shift_with_the_hole_eV": {"r²SCAN": 0.77, "LAK": 0.92, "HSE06": 0.75}}, {"line": "Zn 2p of atom 43", "is": "a metal with a share of the trapped electrons", "neighbours": "O at 2.00, 2.00 and 2.15 Å; nearest metal Zn at 2.35 Å", "from_the_defect_Å": 3.92, "in_the_perfect_film": "O at 1.92, 1.94, 2.00 and 2.00 Å; nearest metal Zn at 2.68 Å", "moved_from_there_Å": 0.29, "s_electrons_gained_in_r²SCAN": 0.09, "initial-state_shift_in_r²SCAN_eV": 0.86, "of_which_the_change_from_the_perfect_film_eV": 0.56, "shift_with_the_hole_eV": {"r²SCAN": 0.17, "LAK": 0.1, "HSE06": 0.14}}, {"line": "Zn 2p of atom 29", "is": "a metal with a share of the trapped electrons", "neighbours": "O at 1.98, 2.03 and 2.04 Å; nearest metal Zn at 2.35 Å", "from_the_defect_Å": 2.24, "in_the_perfect_film": "O at 1.92, 1.95, 1.95 and 2.00 Å; nearest metal Zn at 2.81 Å", "moved_from_there_Å": 0.29, "s_electrons_gained_in_r²SCAN": 0.06, "initial-state_shift_in_r²SCAN_eV": 0.41, "of_which_the_change_from_the_perfect_film_eV": 0.66, "shift_with_the_hole_eV": {"r²SCAN": -0.2, "LAK": -0.29, "HSE06": -0.24}}], "other_atoms_within_4_Å": {"columns": "the atom (and its neighbours), its distance from the defect in Å, its initial-state shift in r²SCAN, and the change in that from the perfect film, in eV", "rows": ["O 81 (Zn4) 2.00 -0.17 0.01", "O 141 (In2Zn2) 2.48 -0.23 -0.44", "In 20 (6 O, was 5 O) 2.52 -0.29 -0.54", "Zn 53 (5 O, was 4 O) 2.54 -0.50 -0.48", "O 118 (Zn4) 2.63 -0.18 -0.31", "Zn 67 (4 O) 2.63 0.09 0.09", "O 136 (In2Zn2) 2.69 -0.21 -0.20", "Zn 25 (3 O, was 4 O) 2.74 0.44 0.46", "Zn 27 (4 O) 2.90 0.01 -0.07", "O 152 (InZn3) 2.92 -0.09 -0.04", "Zn 62 (4 O) 3.07 0.06 -0.10", "In 16 (6 O) 3.31 0.14 -0.06", "Zn 37 (4 O) 3.40 0.34 -0.09", "O 93 (In4) 3.52 -0.43 -0.34", "O 83 (In2Zn2) 3.54 0.41 -0.18", "O 147 (In2Zn2) 3.61 -0.61 -0.44", "O 119 (In2Zn2) 3.78 -0.34 -0.32", "O 106 (Zn4) 3.81 0.40 0.22", "Zn 61 (5 O) 3.86 -0.19 -0.02"]}, "initial-state_shifts_in_r²SCAN_of_the_cell's_83_O_other_than_a_hydroxyl's": {"mean_change_from_the_perfect_film_of_the_10_within_4_Å_eV": -0.2, "greatest_eV": {"here": 0.65, "at_the_same_sites_in_the_perfect_film": 0.63}, "number_over_+0.8_eV": {"here": 0, "at_the_same_sites_in_the_perfect_film": 0}}, "rough_addition_to_the_shifts_beside_the_defect_if_it_were_alone,_with_no_background_or_free_carriers,_as_a_point_charge_in_the_film's_calculated_static_permittivity_eV": -0.2, "mean_seconds_for_one_hole_on_16_vCPUs,_with_the_last_two_starting_from_r²SCAN's_orbitals": {"the start in PBEsol": 160, "r²SCAN": 327, "LAK": 399, "HSE06": 1612}, "run_times": ["r²SCAN ground state, with core levels and field gradients, in VASP, 2 runs (156 to 157 atoms): 632 to 865 s each on 16 vCPUs (AMD EPYC, Intel Xeon).", "single points with a core hole in r²SCAN, then LAK, then HSE06, in VASP, 3 runs (157 atoms): 2,215 to 3,032 s each on 16 vCPUs (AMD EPYC, Intel Xeon).", "LAK ground state, with core levels and field gradients, in VASP (157 atoms): 670 s on 16 vCPUs (AMD EPYC).", "HSE06 ground state, with core levels and field gradients, in VASP (157 atoms): 2,079 s on 16 vCPUs (AMD EPYC)."]}